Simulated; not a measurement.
{"molecule": "NiOI", "what": "How iodooxonickel ionises, takes up an electron and breaks into ions, in the gas", "formula": "INiO", "about": "Each species is calculated as one molecule in vacuum, in its lowest form found. Molecules are chosen to fill series, and some have never been made.", "series": ["The ions of MOI, in the gas", "The ions of Ni(O)X, in the gas", "Ions by the loss of O from MOI, in the gas", "Ions by the loss of O from Ni(O)X, in the gas", "Ions by the loss of I from MOI, in the gas", "Ions by the loss of X from Ni(O)X, in the gas"], "method": {"program": "PySCF 2.15.1, with density fitting. Our own code converges most of its orbitals, by direct minimisation, moves the atoms, and does some of its sums in a faster order.", "structures": "Relaxed in ωB97X-D3(BJ) and def2-TZVP (def2-SVP on C and H past 12 atoms), with core potentials beyond Kr, and with diffuse s and p functions for an anion. Differences of its forces gave the harmonic vibrations. Hirshfeld's charges and spins rest on spherical, spin-restricted Hartree–Fock atoms in their ground configurations, with fractional fillings.", "search": "A neutral's shapes, conformers and spins were searched with the learned potential OrbMol-v2, and then with DFT. Each ion was relaxed in its likely spins, first in def2-SVP, from the neutral's structure, from forms that the potential proposed and, with up to 8 atoms, from stretched and bent ones. It's the lowest form that any start reached, even if its bonds changed. Other isomers weren't searched for, and may lie lower.", "energies": "Differences of single points on those structures, with all electrons and scalar relativity (X2C), in x2c-TZVPPall with diffuse s, p and d functions (on H, x2c-TZVPall with a diffuse s). Each electronic state is the lowest found in ωB97X-D3(BJ), and the other methods start from it. Open shells are unrestricted, and so is a singlet where that was found to lower it. The main method is ωB97M-V, whose VV10 term is added after convergence, and B2GP-PLYP is a double hybrid. Each species has the spin that is lowest in ωB97M-V, unless all three other functionals put another lower. PBE0, and r²SCAN more so, tend to spread a hole or an extra electron too widely, which makes such ions too stable. An anion counts only if it holds its electron, in ωB97M-V and at its own structure, since the energy of one that doesn't depends on the basis.", "CCSD(T)": "On BHandHLYP's determinant of the same state, in x2c-QZVPPall with diffuse s to f functions (on H, x2c-TZVPPall with diffuse s and p). The empty orbitals are cut to the natural ones with fillings over about 10⁻⁴, and MP2 adds the rest. The valence is correlated, with the outer core of groups 1 to 12 and the filled d shell of groups 13 and 14. It isn't extrapolated to a complete basis.", "shared_terms": "Every method's value includes the same spin–orbit shift, from two-component X2C with Boettger's screening, in a split-valence basis, with 30% exact and 70% non-collinear Slater exchange, whose spin part is scaled where a transition metal's spin would otherwise change. In tests that scaling itself lowered a state by up to 0.14 eV (2% of an ionisation energy), and which states had it isn't recorded. The shift can also miss much of a degenerate level's lowering, which matters most in small radicals of heavy metals. Adiabatic values and thresholds are for 0 K, with the same unscaled zero-point energies. Vertical ones have none. An affinity is positive where the anion lies below the neutral.", "neutrals_whose_search_was_refined_in_PBE0-D3(BJ)_in_dft": ["NiI"]}, "checks_against_measurements": ["On 24 measured vertical ionisation energies of transition metals' compounds (d⁰ and d¹⁰ halides and oxides, metallocenes and two carbonyls), ωB97M-V is off by a mean of 0.22 eV (2.3%), which passes the limit of 5% that was set beforehand, as do its trends. It had no case like this one, so this counts as unchecked.", "On 23 measured adiabatic ionisation energies of transition metals' compounds (small oxides, carbonyls, Cp compounds and three monofluorides), ωB97M-V is off by a mean of 0.22 eV (2.9%), which passes the limit of 5% that was set beforehand, as do its trends. It had no case like this one, so this counts as unchecked.", "On 36 measured adiabatic electron affinities of transition metals' compounds (mostly oxides and carbonyls, with only two halides), ωB97M-V is off by a mean of 0.20 eV (9.8%), which passes the limit of 12% that was set beforehand, as do its trends. It had no case like this one, so this counts as unchecked.", "On 14 measured vertical detachment energies (two thirds of them of metal halides' closed-shell anions), ωB97M-V is off by a mean of 0.13 eV (2.7%), but that is too few to judge. It gave no value for 1 more. Its mean signed error is -2.0%, and its largest is 0.22 eV. Its differences between related molecules are 17% off, and 5 of the 5 that are clearly not zero have the right sign. The other methods' mean errors are PBE0-D3(BJ) 11.1% on 14, r²SCAN-D4 15.0% on 14, B2GP-PLYP-D3(BJ) 5.4% on 14, CCSD(T) 1.2% on 14.", "On 16 measured thresholds of dissociative ionisation (of halomethanes, three hydrides and three carbonyls), ωB97M-V is off by a mean of 0.25 eV (2.1%), which passes the limit of 3% that was set beforehand, as do its trends. It had no case like this one, so this counts as unchecked.", "Vertical affinities and the other thresholds have no check of their own."], "check_of_the_search": "120 of these molecules, of up to 25 atoms, were drawn at random and calculated again from other starts, with twice the search. Of 63 main-group ones, 59 kept their ionisation energies and adiabatic affinity within 0.05 eV (about 0.5% of an ionisation energy), and in 1 a value changed by over 0.2 eV or only one search found the ion. Of 57 with a transition metal, 54 kept their ionisation energies and adiabatic affinity within 0.05 eV (about 0.5% of an ionisation energy), and in none a value changed by over 0.2 eV or only one search found the ion.", "check_in_a_second_code": "Psi4 1.11 repeated ωB97M-V's single points for 56 small molecules drawn at random, from its own first guess and with no search for the electronic state. Of 99 adiabatic ionisation energies and affinities, 88 agree within 0.02 eV (about 0.2% of an ionisation energy, or 1% of an affinity), and 9 differ by over 0.1 eV. In 8 of those Psi4's total energies are the higher, as they would be if it stopped in a higher state. The median difference is 0.3 meV. ", "doubts": ["ωB97X-D3(BJ)'s bonds from iodine to heavy atoms are often 1 to 2% shorter than PBE0-D3(BJ)'s, and probably too short and stiff. We estimate that this lowers every method's vertical affinity and detachment energy by about 0.05 eV for each iodine, and by up to 0.3 eV (10 to 17%) in SnI4.", "Some of these results are doubtful; see the notes after them."], "ionisation": {"vertical_ionisation_energy": {"eV": {"ωB97M-V": 9.56, "PBE0-D3(BJ)": 9.64, "r²SCAN-D4": 9.67, "B2GP-PLYP-D3(BJ)": 9.62, "CCSD(T)": 9.6}, "agreement": "They agree on its sign, and span 0.11 eV (1% of ωB97M-V's).", "of_which_eV": {"spin–orbit": -0.32}}, "adiabatic_ionisation_energy": {"the_ion_is": "rearranged", "eV": {"ωB97M-V": 9.34, "PBE0-D3(BJ)": 9.45, "r²SCAN-D4": 9.72, "B2GP-PLYP-D3(BJ)": 9.26, "CCSD(T)": 9.34}, "agreement": "They agree on its sign, and span 0.46 eV (5% of ωB97M-V's).", "of_which_eV": {"zero-point": 0.03}}, "the_ion's_relaxation_from_the_neutral's_structure_in_ωB97M-V_eV": -0.56, "the_orbital_that_is_emptied_in_ωB97M-V": {"percent_on": {"I 5p": 96}, "rms_radius_Å": 1.5, "without_that_electron_it_is_a": "triplet"}, "notes": ["NiOI⁺ has 1 new O–I contact at a bonding distance (1.93 Å).", "A spectrum is unlikely to show the adiabatic value, since that form is so unlike the neutral, and a barrier may lie between them.", "In the search's def2-SVP, the lowest form with the neutral's bonds is a triplet 0.5 eV higher, which may not be a minimum."]}, "attachment": {"vertical_electron_affinity": {"eV": {"ωB97M-V": 3.42, "PBE0-D3(BJ)": 3.26, "r²SCAN-D4": 3.24, "B2GP-PLYP-D3(BJ)": 3.75, "CCSD(T)": 3.62}, "agreement": "They agree on its sign, and span 0.51 eV (15% of ωB97M-V's).", "of_which_eV": {"spin–orbit": -0.01}}, "adiabatic_electron_affinity": {"eV": {"ωB97M-V": 3.42, "PBE0-D3(BJ)": 3.25, "r²SCAN-D4": 3.22, "B2GP-PLYP-D3(BJ)": 3.74, "CCSD(T)": 3.62}, "agreement": "They agree on its sign, and span 0.52 eV (15% of ωB97M-V's).", "of_which_eV": {"zero-point": -0.03, "spin–orbit": -0.01}}, "anion's_vertical_detachment_energy": {"eV": {"ωB97M-V": 3.48, "PBE0-D3(BJ)": 3.32, "r²SCAN-D4": 3.3, "B2GP-PLYP-D3(BJ)": 3.79, "CCSD(T)": 3.68}, "agreement": "They agree on its sign, and span 0.49 eV (14% of ωB97M-V's).", "of_which_eV": {"spin–orbit": -0.01}}, "the_ion's_relaxation_from_the_neutral's_structure_in_ωB97M-V_eV": -0.03, "the_extra_electron's_orbital_in_the_relaxed_anion_in_ωB97M-V": {"percent_on": {"Ni 3d": 70, "Ni 4s": 19, "O 2p": 10}, "rms_radius_Å": 1.1, "without_that_electron_it_is_a": "quartet"}}, "breaking": {"a_threshold_is": "The least energy that an electron has to bring, for two parts at rest in their lowest forms. An ion can appear later than that, since no barrier or rate of breaking is calculated, and attachment happens only at the molecule's resonances, which aren't calculated either. A negative threshold means that the step gives out energy. To break a bond into neutrals or an ion pair, an electron usually has to excite the molecule first, which can take several eV more than the energy given. Only the breaks that are listed were calculated, and another, such as one within a ligand or the loss of H2 or HX, may need less.", "breaks": [{"parts": [{"species": "NiI", "name": "nickel monoiodide", "spins": {"NiI": "doublet", "NiI⁺": "triplet", "NiI⁻": "triplet"}, "in_ωB97M-V_eV": {"adiabatic ionisation energy": 8.59, "adiabatic electron affinity": 1.36}}, {"species": "O", "name": "oxygen atom", "spins": {"O": "triplet", "O⁺": "quartet", "O⁻": "doublet"}, "in_ωB97M-V_eV": {"adiabatic ionisation energy": 13.79, "adiabatic electron affinity": 1.47}}], "thresholds": [{"bond dissociation energy at 0 K": "NiOI → NiI + O", "eV": {"ωB97M-V": 2.96, "PBE0-D3(BJ)": 3.22, "r²SCAN-D4": 4.04, "B2GP-PLYP-D3(BJ)": 2.33, "CCSD(T)": 3.27}, "agreement": "They agree on its sign, and span 1.71 eV (58% of ωB97M-V's).", "of_which_eV": {"zero-point": -0.03, "spin–orbit": -0.04}}, {"dissociative ionisation": "e⁻ + NiOI → NiI⁺ + O + 2 e⁻", "eV": {"ωB97M-V": 11.55, "PBE0-D3(BJ)": 11.65, "r²SCAN-D4": 12.16, "B2GP-PLYP-D3(BJ)": 11.61, "CCSD(T)": 11.93}, "agreement": "They agree on its sign, and span 0.61 eV (5% of ωB97M-V's).", "of_which_eV": {"zero-point": -0.04, "spin–orbit": -0.21}, "dissociation_energy_of_NiOI⁺_into_these_in_ωB97M-V_eV": 2.42}, {"dissociative ionisation": "e⁻ + NiOI → NiI + O⁺ + 2 e⁻", "eV": {"ωB97M-V": 16.75, "PBE0-D3(BJ)": 17.04, "r²SCAN-D4": 17.73, "B2GP-PLYP-D3(BJ)": 15.98, "CCSD(T)": 16.77}, "agreement": "They agree on its sign, and span 1.75 eV (10% of ωB97M-V's).", "of_which_eV": {"zero-point": -0.03, "spin–orbit": -0.04}, "dissociation_energy_of_NiOI⁺_into_these_in_ωB97M-V_eV": 7.45}, {"dissociative attachment": "e⁻ + NiOI → NiI⁻ + O", "eV": {"ωB97M-V": 1.6, "PBE0-D3(BJ)": 1.78, "r²SCAN-D4": 2.39, "B2GP-PLYP-D3(BJ)": 1.84, "CCSD(T)": 1.91}, "agreement": "They agree on its sign, and span 0.79 eV (49% of ωB97M-V's).", "of_which_eV": {"zero-point": -0.04, "spin–orbit": -0.01}, "dissociation_energy_of_NiOI⁻_into_these_in_ωB97M-V_eV": 5.02}, {"dissociative attachment": "e⁻ + NiOI → NiI + O⁻", "eV": {"ωB97M-V": 1.49, "PBE0-D3(BJ)": 1.85, "r²SCAN-D4": 2.55, "B2GP-PLYP-D3(BJ)": 0.96, "CCSD(T)": 1.88}, "agreement": "They agree on its sign, and span 1.59 eV (107% of ωB97M-V's).", "of_which_eV": {"zero-point": -0.03, "spin–orbit": -0.04}, "dissociation_energy_of_NiOI⁻_into_these_in_ωB97M-V_eV": 4.91}, {"ion pair": "e⁻ + NiOI → NiI⁺ + O⁻ + e⁻", "eV": {"ωB97M-V": 10.08, "PBE0-D3(BJ)": 10.28, "r²SCAN-D4": 10.67, "B2GP-PLYP-D3(BJ)": 10.23, "CCSD(T)": 10.54}, "agreement": "They agree on its sign, and span 0.59 eV (6% of ωB97M-V's).", "of_which_eV": {"zero-point": -0.04, "spin–orbit": -0.21}}]}, {"parts": [{"species": "NiO", "name": "nickel monoxide", "spins": {"NiO": "triplet", "NiO⁺": "quartet", "NiO⁻": "quartet"}, "in_ωB97M-V_eV": {"adiabatic ionisation energy": 9.08, "adiabatic electron affinity": 1.38}}, {"species": "I", "name": "iodine atom", "spins": {"I": "doublet", "I⁺": "triplet", "I⁻": "singlet"}, "in_ωB97M-V_eV": {"adiabatic ionisation energy": 10.32, "adiabatic electron affinity": 2.92}}], "thresholds": [{"bond dissociation energy at 0 K": "NiOI → NiO + I", "eV": {"ωB97M-V": 2.27, "PBE0-D3(BJ)": 2.49, "r²SCAN-D4": 2.56, "B2GP-PLYP-D3(BJ)": 2.57, "CCSD(T)": 2.07}, "agreement": "They agree on its sign, and span 0.50 eV (22% of ωB97M-V's).", "of_which_eV": {"zero-point": 0.0, "spin–orbit": -0.28}}, {"dissociative ionisation": "e⁻ + NiOI → NiO⁺ + I + 2 e⁻", "eV": {"ωB97M-V": 11.35, "PBE0-D3(BJ)": 11.57, "r²SCAN-D4": 11.84, "B2GP-PLYP-D3(BJ)": 10.94, "CCSD(T)": 11.26}, "agreement": "They agree on its sign, and span 0.90 eV (8% of ωB97M-V's).", "of_which_eV": {"zero-point": -0.01, "spin–orbit": -0.28}, "dissociation_energy_of_NiOI⁺_into_these_in_ωB97M-V_eV": 2.29}, {"dissociative ionisation": "e⁻ + NiOI → NiO + I⁺ + 2 e⁻", "eV": {"ωB97M-V": 12.59, "PBE0-D3(BJ)": 12.85, "r²SCAN-D4": 12.95, "B2GP-PLYP-D3(BJ)": 12.84, "CCSD(T)": 12.33}, "agreement": "They agree on its sign, and span 0.62 eV (5% of ωB97M-V's).", "of_which_eV": {"zero-point": 0.0, "spin–orbit": -0.49}, "dissociation_energy_of_NiOI⁺_into_these_in_ωB97M-V_eV": 3.75}, {"dissociative attachment": "e⁻ + NiOI → NiO⁻ + I", "eV": {"ωB97M-V": 0.89, "PBE0-D3(BJ)": 1.03, "r²SCAN-D4": 1.08, "B2GP-PLYP-D3(BJ)": 0.6, "CCSD(T)": 0.65}, "agreement": "They agree on its sign, and span 0.48 eV (54% of ωB97M-V's).", "of_which_eV": {"zero-point": 0.0, "spin–orbit": -0.29}, "dissociation_energy_of_NiOI⁻_into_these_in_ωB97M-V_eV": 4.31}, {"dissociative attachment": "e⁻ + NiOI → NiO + I⁻", "eV": {"ωB97M-V": -0.66, "PBE0-D3(BJ)": -0.48, "r²SCAN-D4": -0.44, "B2GP-PLYP-D3(BJ)": -0.34, "CCSD(T)": -0.87}, "agreement": "They agree on its sign, and span 0.53 eV (80% of ωB97M-V's).", "of_which_eV": {"zero-point": 0.0, "spin–orbit": 0.02}, "dissociation_energy_of_NiOI⁻_into_these_in_ωB97M-V_eV": 2.76}, {"ion pair": "e⁻ + NiOI → NiO⁺ + I⁻ + e⁻", "eV": {"ωB97M-V": 8.42, "PBE0-D3(BJ)": 8.6, "r²SCAN-D4": 8.84, "B2GP-PLYP-D3(BJ)": 8.03, "CCSD(T)": 8.32}, "agreement": "They agree on its sign, and span 0.81 eV (10% of ωB97M-V's).", "of_which_eV": {"zero-point": -0.01, "spin–orbit": 0.02}}]}], "notes": ["In ωB97M-V the lowest dissociative ionisation here is e⁻ + NiOI → NiO⁺ + I + 2 e⁻, at 11.35 eV. It's the lowest in the other methods too.", "In ωB97M-V the lowest dissociative attachment here is e⁻ + NiOI → NiO + I⁻, at -0.66 eV. It's the lowest in the other methods too."]}, "structures": [{"species": "NiOI", "spin": "quartet", "⟨S²⟩_in_ωB97M-V": 3.77, "spins_relaxed": ["doublet", "quartet"], "electronic_energies_of_other_low_spins_over_this_one_eV": {"doublet": {"ωB97M-V": 0.21, "PBE0-D3(BJ)": 0.3, "r²SCAN-D4": 0.43, "B2GP-PLYP-D3(BJ)": 0.14, "note": "This is a mixture of spins (⟨S²⟩ is 1.67 in ωB97M-V), so the pure doublet's gap may differ much."}}, "starts_relaxed": {"by the learned potential": 18, "by DFT": 10}, "in_ωB97X-D3(BJ)": {"parts": [{"part": "Ni", "count": 1, "Hirshfeld_charge_e": 0.41, "Hirshfeld_spin": 1.72}, {"part": "O", "count": 1, "distances_Å": {"Ni–O": 1.644}, "Hirshfeld_charge_e": -0.21, "Hirshfeld_spin": 1.17}, {"part": "I", "count": 1, "distances_Å": {"Ni–I": 2.409}, "Hirshfeld_charge_e": -0.21, "Hirshfeld_spin": 0.12}], "angles_degrees": {"I–Ni–O": [180]}, "zero_point_energy_eV": 0.052, "harmonic_wavenumbers_cm⁻¹": "83 83 254 421", "atoms_Å": "Ni 0.000 0.000 0.000; O -0.759 0.921 1.131; I 1.111 -1.355 -1.652"}}, {"species": "NiOI⁺", "spin": "singlet", "⟨S²⟩_in_ωB97M-V": 0.79, "spins_relaxed": ["singlet", "triplet", "quintet", "septet"], "starts_relaxed": {"by the learned potential": 58, "by DFT": 22}, "in_ωB97X-D3(BJ)": {"parts": [{"part": "Ni", "count": 1, "Hirshfeld_charge_e": 0.67, "Hirshfeld_spin": 0.37}, {"part": "O", "count": 1, "distances_Å": {"Ni–O": 1.761}, "Hirshfeld_charge_e": -0.2, "Hirshfeld_spin": -0.15}, {"part": "I", "count": 1, "distances_Å": {"Ni–I": 2.532}, "Hirshfeld_charge_e": 0.54, "Hirshfeld_spin": -0.22}], "angles_degrees": {"I–Ni–O": [50]}, "zero_point_energy_eV": 0.079, "harmonic_wavenumbers_cm⁻¹": "146 455 672", "atoms_Å": "Ni 0.000 0.000 0.000; O -0.709 -1.166 1.114; I 0.065 -2.531 -0.008"}}, {"species": "NiOI⁻", "spin": "triplet", "⟨S²⟩_in_ωB97M-V": 2.02, "spins_relaxed": ["singlet", "triplet", "quintet"], "electronic_energies_of_other_low_spins_over_this_one_eV": {"singlet": {"ωB97M-V": 0.5, "PBE0-D3(BJ)": 0.48, "r²SCAN-D4": 0.45, "B2GP-PLYP-D3(BJ)": 0.32, "note": "This is a mixture of spins (⟨S²⟩ is 1.01 in ωB97M-V), so the pure singlet's gap may differ much. It's probably about twice as large."}}, "starts_relaxed": {"by the learned potential": 40, "by DFT": 14}, "in_ωB97X-D3(BJ)": {"parts": [{"part": "Ni", "count": 1, "Hirshfeld_charge_e": -0.03, "Hirshfeld_spin": 1.27}, {"part": "O", "count": 1, "distances_Å": {"Ni–O": 1.647}, "Hirshfeld_charge_e": -0.53, "Hirshfeld_spin": 0.68}, {"part": "I", "count": 1, "distances_Å": {"Ni–I": 2.489}, "Hirshfeld_charge_e": -0.44, "Hirshfeld_spin": 0.05}], "angles_degrees": {"I–Ni–O": [180]}, "zero_point_energy_eV": 0.082, "harmonic_wavenumbers_cm⁻¹": "111 114 212 884", "atoms_Å": "Ni 0.000 0.000 0.000; O -0.750 0.976 1.094; I 1.136 -1.472 -1.654"}}], "notes_on_the_results": {"doubts": ["ωB97M-V is 0.46 eV from CCSD(T) for e⁻ + NiOI → NiI⁺ + O⁻ + e⁻ (and over 0.35 eV for 2 more thresholds), so the main value is unsure.", "The double hybrid lies 0.77 eV outside the other functionals' range for e⁻ + NiOI → NiI + O⁺ + 2 e⁻ (and over 0.6 eV for 1 more threshold). Either side may be wrong, as where one determinant describes a species badly.", "The spin–orbit shift, which is only rough for a transition metal's ions, is 0.49 eV for e⁻ + NiOI → NiO + I⁺ + 2 e⁻ (and over 0.3 eV for the vertical ionisation energy).", "In ωB97M-V, NiOI⁺ is a mixture of spins (⟨S²⟩ is 0.79, against 0.00 for a pure singlet), and no energy is corrected for that.", "In B2GP-PLYP-D3(BJ), NiOI⁺ slid away from the electronic state that it started in.", "The run of NiOI⁺ with spin–orbit coupling didn't converge in its own spin, so its values lack that shift.", "The methods disagree on the spin of NiI⁺: the singlet is lower in B2GP-PLYP-D3(BJ), by up to 0.43 eV. The relaxed NiI⁺ is taken as the triplet in every method.", "In B2GP-PLYP-D3(BJ), NiI⁺ slid away from the electronic state that it started in.", "The methods disagree on the spin of NiI⁻: the singlet is lower in B2GP-PLYP-D3(BJ), by up to 0.68 eV. The relaxed NiI⁻ is taken as the triplet in every method.", "In B2GP-PLYP-D3(BJ), NiI⁻ slid away from the electronic state that it started in.", "In the reference determinant of B2GP-PLYP-D3(BJ), NiO is a mixture of spins (⟨S²⟩ is 2.47, against 2.00 for a pure triplet), which makes B2GP-PLYP-D3(BJ) less sure.", "The doublet of NiO⁻ lies too close to its quartet to be sure of its spin.", "In ωB97M-V, NiOI⁺ at the neutral's structure is a mixture of spins (⟨S²⟩ is 2.99, against 2.00 for a pure triplet), and no energy is corrected for that."]}, "run_times": ["search over shapes, conformers and spins, with the learned potential OrbMol-v2, 2 runs (2 to 3 atoms): 13 to 14 s each on 4 vCPUs (AMD EPYC).", "ωB97X-D3(BJ) relaxations of a neutral species, with its vibrations, and its single points in four functionals and with spin–orbit coupling, and its ions at that structure, its Hartree–Fock orbitals and its dipole in small fields, in PySCF, 5 runs (1 to 3 atoms): 36 to 1,100 s each on 4 vCPUs (AMD EPYC, Intel Xeon).", "CCSD(T) in a quadruple-zeta basis, in PySCF, 12 runs (2 to 3 atoms): 81 to 494 s each on 8 vCPUs (AMD EPYC).", "search over the ions' shapes, conformers and spins, with the learned potential OrbMol-v2 (3 atoms): 30 s on 4 vCPUs (AMD EPYC).", "ωB97X-D3(BJ) relaxations of a cation, with its vibrations, and its single points in four functionals and with spin–orbit coupling, in PySCF, 5 runs (1 to 3 atoms): 7 to 1,020 s each on 4 vCPUs (AMD EPYC, Intel Xeon).", "ωB97X-D3(BJ) relaxations of an anion, with its vibrations, and its single points in four functionals and with spin–orbit coupling, in PySCF, 5 runs (1 to 3 atoms): 10 to 875 s each on 4 vCPUs (AMD EPYC, Intel Xeon).", "CCSD(T) in a quadruple-zeta basis, in PySCF, 6 runs (1 atoms): 5 to 45 s each on 4 vCPUs (AMD EPYC)."]}